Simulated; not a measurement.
{"formula": "Hf4PtZn3", "space_group": "Pmm2", "property": "relaxed structure and formation energy", "method": {"name": "r²SCAN", "program": "dft", "known_error": "On alloys and other crystals with few anions or none in our tests, it missed measured formation enthalpies by 0.05 eV per atom and volumes by 1.5% on average. Its competing phases and elements may have used any of our builds. Put on one zero, their energies agreed within 0.13 meV per atom in nine of ten, but about one magnetic run in fifty ended in another state."}, "notes": ["A learned potential took the relaxation's first steps, and DFT finished it. No distortion of lower symmetry was looked for, except any that an order of spins or orbitals brings, so the crystal may be unstable against one.", "The values with spin–orbit coupling rest on a further run, with no atom moved. All the others leave it out.", "The hull is built from a list of measured and predicted phases of these elements, in the same method. Most of those were relaxed by a learned potential and then loosely by DFT, which in a few left the potential's cell as it was.", "In our tests the cohesive energies of 22 transition metals missed by 0.4 eV per atom on average, and a compound carries its elements' errors in proportion.", "The states at the Fermi level are averaged over about 0.1 eV.", "A label such as Hf1 counts that element's sites, in the structure's order.", "The formation energy is relative to hcp Hf, fcc Pt and hcp Zn.", "Our list of phases has no other structure of this formula, so none was compared."], "structure": {"cell": {"a": 3.344, "b": 4.176, "c": 10.451}, "sites": [["Hf", "1a", 0, 0, 0], ["Hf", "1b", 0, 0.5, 0.3168], ["Hf", "1c", 0.5, 0, 0.5042], ["Hf", "1d", 0.5, 0.5, 0.8087], ["Pt", "1a", 0, 0, 0.7367], ["Zn", "1b", 0, 0.5, 0.5805], ["Zn", "1c", 0.5, 0, 0.2286], ["Zn", "1d", 0.5, 0.5, 0.0833]], "relaxed_in": "r²SCAN", "before_relaxation": {"source": "a calculated one from the Alexandria database", "space_group": "Pmm2", "cell": {"a": 3.328, "b": 4.221, "c": 10.563}, "sites": [["Hf", "1a", 0, 0, 0], ["Hf", "1b", 0, 0.5, 0.3225], ["Hf", "1c", 0.5, 0, 0.5036], ["Hf", "1d", 0.5, 0.5, 0.8126], ["Pt", "1a", 0, 0, 0.7394], ["Zn", "1b", 0, 0.5, 0.5838], ["Zn", "1c", 0.5, 0, 0.231], ["Zn", "1d", 0.5, 0.5, 0.086]]}}, "values": {"formation_energy_eV_per_atom": -0.443, "energy_above_hull_meV_per_atom": 47, "cohesive_energy_eV_per_atom": 4.89, "band_gap_eV": 0.0, "states_at_fermi_level_per_eV_per_atom": 0.68, "unenhanced_sommerfeld_coefficient_mJ_per_K2_per_mol_of_atoms": 1.6, "density_g_per_cm3": 12.57, "volume_Å3_per_atom": 18.24, "magnetic_order": "none", "formation_energy_with_spin_orbit_eV_per_atom": -0.446, "band_gap_with_spin_orbit_eV": 0.0, "states_at_fermi_level_with_spin_orbit_per_eV_per_atom": 0.67, "dimensions_of_bonding": 3, "is_polar": true, "nearest_neighbours_Å": {"Zn–Zn": 2.58, "Pt–Zn": 2.65, "Hf–Pt": 2.75, "Hf–Zn": 2.76}, "neighbours": {"Hf1": "1 Pt at 2.75 Å, 6 Zn (4 at 2.81 and 2 at 2.92 Å) and 6 Hf at 3.34 Å", "Hf2": "7 Zn (1 at 2.76, 4 at 2.83 and 2 at 2.96 Å) and 6 Hf (4 at 3.32 and 2 at 3.34 Å)", "Hf3": "5 Zn (4 at 2.79 and 1 at 2.88 Å), 2 Pt at 2.95 Å and 6 Hf (4 at 3.32 and 2 at 3.34 Å)", "Hf4": "4 Pt at 2.78 Å, 3 Zn (1 at 2.87 and 2 at 2.91 Å) and 6 Hf at 3.34 Å", "Pt": "2 Zn at 2.65 Å, 7 Hf (1 at 2.75, 4 at 2.78 and 2 at 2.95 Å) and 2 Pt at 3.34 Å", "Zn1": "2 Pt at 2.65 Å and 7 Hf (1 at 2.76, 4 at 2.79 and 2 at 2.91 Å)", "Zn2 and Zn3": "2 Zn at 2.58 Å and 7 Hf at 2.81 to 2.96 Å"}, "lowest_mixture_of_other_formulas": [{"formula": "Hf6Zn7", "space_group": "R-3m", "share_of_atoms": 0.609, "formation_energy_eV_per_atom": -0.256, "structure_is_from": "OQMD"}, {"formula": "HfPt", "space_group": "Cmcm", "share_of_atoms": 0.25, "formation_energy_eV_per_atom": -1.221, "structure_is_from": "the Materials Project"}, {"formula": "Hf2Zn", "space_group": "I4/mmm", "share_of_atoms": 0.141, "formation_energy_eV_per_atom": -0.202, "structure_is_from": "the Materials Project"}], "energy_above_that_mixture_meV_per_atom": 47}, "notes_on_the_results": {"notes": ["No lower state came from starting with parallel or opposed spins."]}, "run_times": {"relaxation_and_ground_state": ["The learned potential PET-MAD, first guess at the structure, which DFT may not use (8 atoms): 14 s on 4 vCPUs (AMD EPYC).", "r²SCAN single point, 13 runs (8 atoms): from 16 s (240 k-points, light settings) to 2.1 min (252 k-points, spin-polarised, light settings) on 4 vCPUs, summing to 9.2 min.", "r²SCAN single point (16 atoms, 120 k-points, spin-polarised, light settings): 37 s on 16 vCPUs (AMD EPYC).", "r²SCAN relaxation (8 atoms, 252 k-points, 5 steps): 16 s on 16 vCPUs (AMD EPYC).", "r²SCAN single point with band energies (8 atoms, 324 k-points, bands at 285 k-points): 22 s on 16 vCPUs (AMD EPYC).", "r²SCAN single point with density of states (8 atoms, 120 k-points, 960-point k-mesh for the density of states): 34 s on 4 vCPUs (AMD EPYC).", "r²SCAN+SOC single point with density of states (8 atoms, 120 k-points, 960-point k-mesh for the density of states): 39 s on 16 vCPUs (AMD EPYC).", "Together these used 70 vCPU-minutes."]}}